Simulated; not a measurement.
{"formula": "InTe", "space_group": "R-3m", "property": "point defect", "of": {"defect": "Br on Te's site"}, "method": {"name": "HSE06 supercell at one k-point, with the atoms held where r²SCAN+rVV10 left them after a search in PBEsol, and corrected for its size", "program": "VASP 6.6.1, with our DFT code for the band gap and the permittivities, and pydefect 0.10.1 for the correction"}, "notes": ["Charges from +1 to −3 were calculated, in a supercell of 48 atoms whose images lie 12.7 Å apart. There, at one mean-value k-point, away from Γ, VASP relaxed 17 defect structures with PBEsol, and then, with r²SCAN+rVV10, the best at each charge that the defect held. A relaxation stops, often at its first step in the second functional, once it is predicted to gain under 4 meV more in the first or 8 meV in the second, and that gain is counted. One that runs out of steps may have up to 50 meV left. The size correction (after Kumagai and Oba) uses a static permittivity of 8.7 to 11.7 by axis.", "Only the nearest neighbours are listed, so longer bonds may be left out.", "The remaining notes are on the crystal's structure and ground state.", "Without spin–orbit coupling, a narrow gap in r²SCAN+rVV10 of a compound of Sb, Te, Hg or Tl can be too wide as well as too narrow."], "caution": "Some of these results are doubtful; see the notes after them.", "values": {"host_band_gap_eV": 0.96, "stable_charges": [1, -1], "further_charges_may_be_stable": true, "transition_levels": [{"charges": "+1/-1", "above_valence_band_eV": 0.87, "below_conduction_band_eV": 0.09}]}, "structure": {"cell": {"a": 4.317, "c": 26.71}, "sites": [["In", "6c", 0, 0, 0.052], ["Te", "6c", 0, 0, 0.2298]], "relaxed_in": "r²SCAN+rVV10", "starting_structure": "a calculated one from the Alexandria database"}, "ground_state": {"method": "r²SCAN+rVV10", "program": "our DFT code", "energy_above_hull_meV_per_atom": 0, "magnetic_order": "none"}, "notes_on_the_results": {"notes": ["VASP then ran HSE06 on five of the defect's structures and on the perfect cell, with the atoms held. Those are the states that were stable in r²SCAN or might become so, and the hybrid hasn't tested any other charge. The valence-band top is the perfect cell's highest level, moved by r²SCAN's step from its k-point to the true top, and the gap of 1.0 eV is HSE06's by our DFT code. These values leave out spin–orbit coupling, which narrows the ground state's gap by 0.10 eV.", "As the Fermi level rises through the gap, the defect's charge goes from +1 to −1. (+1/−1) lies 0.87 eV above the valence-band top and 0.09 eV below the conduction-band bottom. It takes more than one electron at once, but there the charge 0 lies 0.06 eV higher by a hydrogen-like estimate, so near that a negative U isn't shown.", "Counting from the valence-band top, the study from r²SCAN+rVV10's energies, in the same gap, has (+1/−1) at 0.76 eV.", "At a charge of +1, it has 3 In at 2.87 Å, where Te had 3 In at 2.85 Å, and lies 0.5 Å off the site. At a charge of −1, it has 3 In at 2.76 to 3.34 Å, where Te had 3 In at 2.85 Å, and lies 0.9 Å off the site.", "The level (+1/−1) lies so near the conduction-band bottom that the charge −1 may not be stable."], "on_the_method": {"known_error": "Twenty donors' levels were 0.13 eV from measured ones on average, but the eight deeper than 0.1 eV were 0.3 off and the worst 1.2."}}, "run_times": {"this_property": ["Our DFT code, r²SCAN single point, 2 runs (4 atoms): 5 s (81 k-points) and 7 s (338 k-points) on 4 vCPUs (AMD EPYC).", "Our DFT code, r²SCAN single point with band energies, 2 runs (4 atoms, 196 k-points): 7 s (bands at 9 k-points) and 9 s (bands at 88 k-points) on 4 vCPUs (AMD EPYC).", "Our DFT code, HSE06 single point with band energies (4 atoms, 100 k-points, bands at 2 k-points): 6.8 min on 16 vCPUs (AMD EPYC).", "Our DFT code, r²SCAN single point with band energies (4 atoms, 196 k-points, bands at 4 k-points): 7 s on 4 vCPUs (AMD EPYC).", "Our DFT code, r²SCAN DFPT Γ-point phonons, permittivity and Born charges with their ground state (4 atoms, 338 k-points, further k-points of its own for the field's response): 43 s on 16 vCPUs (AMD EPYC).", "pydefect, finite-size charge corrections, 22 runs: 2 to 3 s each on 4 vCPUs (AMD EPYC), summing to 48 s.", "Its runs, timed or not, include those on the perfect crystal, and the semilocal search for the defect's structures."]}}